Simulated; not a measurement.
{"formula": "La2Zr2O7", "space_group": "Fd-3m", "property": "barrier to an ion's migration", "of": {"ion": "La", "charge": 3, "mechanism": "vacancy", "path": "the easiest"}, "method": {"name": "HSE06 in a supercell, on paths from nudged elastic bands in the learned potential PET-MAD", "program": "The DFT code, with UPET 0.3.1 and ASE 3.30 for the paths", "known_error": "In our tests on 21 barriers of charged defects in insulators, nearly all of them vacancies, HSE06 missed the measured one by 0.16 eV on average and was too low in 17, where r²SCAN missed by 0.13 eV; none of those had a charge of over 2, for which supercells err more."}, "notes": ["The barrier is the least energy, above the lowest form of one isolated vacancy, at which the hops that were found join into an endless path. The energy to make the vacancy, its binding to other defects, and zero-point motion are left out.", "The supercell has 88 atoms and repeats every 10.8 Å, with the crystal's lattice held. The vacancy is made by removing La³⁺, against a uniform background charge, so no polaron goes with it. A real vacancy may take a lower charge than that. The lattice is r²SCAN's, and HSE06's own could give another barrier. The potential has no notion of charge, so its own energies may be those of another charge.", "The potential's own values and the size corrections come from structures that the learned potential PET-MAD relaxed and DFT didn't. The potential was trained on r²SCAN, and has no notion of charge.", "Each energy has its own size correction, for the strain between the defect and its periodic copies, which the potential finds in a cell of 176 atoms. By a sum over point charges, the charge's interaction with its copies makes the barrier too high by about 1.3 eV divided by the static permittivity, which wasn't calculated.", "HSE06 samples the supercell's whole zone with one special k-point.", "The search follows a limited number of forms and hops, and can miss a lower path.", "Fixed settings of the search for hops, unless a run says otherwise: BFGS relaxes the defect's forms to 0.015 eV/Å or for 150 steps, whichever comes first. A band starts with 5 to 9 images between its ends, and has springs of 1 eV/Å² and the improved tangent. FIRE moves it to 0.3 eV/Å or for 25 steps, and then, with its top image climbing and looser limits for the others, to 0.04 eV/Å or for 80 steps. A band that passes a resting place is split there. A top image that hasn't settled is then moved on its own, by BFGS. A hop is given up if its ends relax to other places, if over 0.12 eV/Å is left on its top image, or if an atom jumps over 2.2 Å between images. In a larger cell BFGS relaxes each form and saddle to 0.01 eV/Å or for 110 steps, with a saddle kept from moving along its band. Any band still running 120 minutes into the search is stopped, and so is any relaxation at 180 minutes.", "Fixed settings of DFT's correction of a hop: it takes up to 10 quasi-Newton steps, which start from the potential's force constants and move no atom over 0.2 Å. They end once the next is predicted to change the energy by under 0.02 eV, or 0.06 after the last that is allowed, and that change is added. A saddle whose first forces reach 0.15 eV/Å (rms) is also tested by a step off it, if any step is left. HSE06 takes its own such steps after the semilocal functional's, from that one's geometry and force constants wherever it has settled the cell.", "The remaining notes are on the crystal's structure and ground state.", "The gap in r²SCAN is typically 20 to 30% too narrow, by our tests."], "caution": "The crystal's structure or ground state is in some doubt; see the notes after the results.", "values": {"barrier_eV": 2.65, "path_crosses_the_crystal": "in all three directions", "hops_calculated_in_DFT": [{"between": "two La sites", "length_Å": 3.82, "direction": "along ⟨110⟩", "saddle_above_the_lowest_form_eV": 2.65}], "neighbours_of_the_moving_ion": {"at_the_limiting_saddle": "2 O at 2.15 to 2.25 Å, 4 more O at 2.57 to 2.88 Å and 2 Zr at 3.12 to 3.26 Å", "nearest_other_atom_there": "La at 3.76 Å", "nearest_O_there_had_they_not_moved": "1.30 to 1.89 Å", "nearest_O_when_it_is_on_its_lattice_site": "8 at 2.34 to 2.64 Å"}, "size_correction_in_the_barrier_eV": -0.08, "by_the_learned_potential_alone": {"barrier_eV": 2.52, "energies_along_the_limiting_hop_without_size_correction_eV": [0.0, 0.27, 1.2, 2.19, 2.6, 2.25, 1.21, 0.3, 0.01], "limiting_hop_bows_by_Å": 0.5}}, "structure": {"origin_choice": 2, "cell": {"a": 10.814}, "sites": [["La", "16c", 0, 0, 0], ["Zr", "16d", 0.5, 0.5, 0.5], ["O", "8a", 0.125, 0.125, 0.125], ["O", "48f", 0.4184, 0.125, 0.125]], "relaxed_in": "r²SCAN", "starting_structure": "a measured one from the Crystallography Open Database"}, "ground_state": {"method": "r²SCAN", "program": "dft", "energy_above_hull_meV_per_atom": 0, "magnetic_order": "none"}, "notes_on_the_results": {"notes": ["For comparison, r²SCAN by the DFT code puts the limiting saddle 2.66 eV above the same form of the vacancy, with the same correction for the cell's size, where HSE06 has 2.65.", "On the vacancy as r²SCAN had relaxed it, HSE06 found forces of 0.06 eV/Å (rms), and took 1 step, which moved atoms by up to 0.04 Å. On the saddle as r²SCAN had relaxed it, HSE06 found forces of 0.07 eV/Å (rms), and took 1 step, which moved atoms by up to 0.07 Å.", "In the supercell the potential has 2.60 eV for the saddle that limits its own easiest path, and on the same structures, with no atom moved, a second potential, PET-OMat, has 2.33 eV.", "The remaining notes are on the crystal's structure and ground state.", "Learned potentials relaxed some other structures of this formula and put them higher, and DFT didn't calculate them, so one may still be lower."]}, "run_times": {"this_property": ["HSE06 single point, 5 runs: from 20 s (22 atoms, 2×2×2 k-mesh) to 6.0 min (87 atoms, 1 k-point, charged cell) on 16 vCPUs (AMD EPYC), summing to 23 min.", "r²SCAN single point, 6 runs: from 6 s (22 atoms, 2×2×2 k-mesh) to 53 s (87 atoms, 1 k-point, charged cell) on 4 vCPUs (AMD EPYC), summing to 3.9 min.", "The learned potential PET-MAD, relaxations and nudged elastic bands for a vacancy's hops (87 atoms, at least 1 path, minima and saddles relaxed again with 175 atoms): 2.1 min on 16 vCPUs (Intel Xeon).", "The learned potential PET-MAD, finite-difference Hessian to precondition DFT's steps, 2 runs (87 atoms): 73 s each on 4 vCPUs (Intel Xeon).", "Together these used 7.0 vCPU-hours."]}}